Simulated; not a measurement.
{"formula": "InNbSeS", "space_group": "P3m1", "property": "electric field gradients and quadrupole couplings", "method": {"name": "r²SCAN", "program": "dft", "known_error": "In our tests on 74 crystals, 83 quadrupole couplings of various elements lay typically 10% from the measured ones, and within 25% four times in five, though small ones can be far off."}, "notes": ["The gradients are for atoms at rest. Vzz is the tensor's principal value of largest size. A coupling is the size of eQVzz/h, for the isotope's tabulated quadrupole moment Q (Stone, IAEA, INDC(NDS)-0833, 2021).", "Spin–orbit coupling is left out, which can move the gradients at and beside In. In our tests it moved some heavy elements' by next to nothing, and Bi's in Bi₂Se₃ by over half."], "caution": "Some of these results are doubtful; see the notes after them.", "values": {"sites": {"In": {"Vzz_1e21_V_per_m2": 3.34, "asymmetry": 0.0, "Vzz_axis": "along c (along its bonds to S and Se)", "isotope": "115In", "quadrupole_coupling_size_MHz": 62.3, "highest_NQR_line_MHz": 10.4}, "Nb": {"Vzz_1e21_V_per_m2": -4.83, "asymmetry": 0.0, "isotope": "93Nb", "quadrupole_coupling_size_MHz": 37.4, "highest_NQR_line_MHz": 6.23}, "Se": {"Vzz_1e21_V_per_m2": 1.19, "asymmetry": 0.0}, "S": {"Vzz_1e21_V_per_m2": 1.42, "asymmetry": 0.0, "isotope": "33S", "quadrupole_coupling_size_MHz": 2.38, "highest_NQR_line_MHz": 1.19}}}, "structure": {"cell": {"a": 3.385, "c": 9.011}, "sites": [["In", "1a", 0, 0, 0], ["Nb", "1b", "1/3", "2/3", 0.4773], ["Se", "1a", 0, 0, 0.6651], ["S", "1a", 0, 0, 0.3079]], "relaxed_in": "r²SCAN", "starting_structure": "a calculated one from the Open Quantum Materials Database"}, "ground_state": {"method": "r²SCAN", "program": "dft", "energy_above_hull_meV_per_atom": 27, "magnetic_order": "none"}, "notes_on_the_results": {"notes": ["By Löwdin's projections, In's p orbital along the axis of Vzz holds 0.44 electrons, and the two across it 0.56 each on average. These counts move charge from anions to cations, so they compare only between sites with like neighbours, and to about 0.03 electron. In our tests an imbalance of under 0.2 electron followed the gradient poorly.", "At Nb, Se and S, a coarser mesh of k-points may change the gradient by up to a quarter, or by 0.04 × 10²¹ V/m² where it is small."]}, "run_times": {"this_property": ["r²SCAN single point with electric field gradients (4 atoms, 11,979 k-points): 24 s on 16 vCPUs (AMD EPYC).", "r²SCAN single point with electric field gradients (4 atoms, 4,608 k-points): 35 s on 4 vCPUs (AMD EPYC).", "r²SCAN single point (4 atoms, 3,087 k-points): 39 s on 4 vCPUs (AMD EPYC).", "Together these used 11 vCPU-minutes."]}}